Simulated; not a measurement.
{"formula": "TiPt5Al", "space_group": "P4/mmm", "property": "optical response and colour of a metal", "method": {"name": "r²SCAN", "program": "dft", "known_error": "In our tests on 21 metals, its reflectance near 633 nm missed the measured one by 4 percentage points in the median, but by 19 to 28 in copper, TiN and AuAl₂, and in an earlier test by 38 in VN."}, "notes": ["The spectrum is that of independent particles, without local fields or spin–orbit coupling. The free electrons' damping isn't calculated, but taken as 0.1 eV. The transitions between bands are smeared by 0.1 eV, and their lifetimes, which would smooth peaks and dips, are left out.", "A reflectance is a flat surface's at normal incidence, and the colour is that of its mirror reflection in daylight. They and ε are means over polarisations. The film is free-standing and has that mean ε, and the sunlight is AM1.5G. The sphere is far smaller than the wavelength, and a value for a range is a mean over photon energy.", "The lowest plasmon is taken as the first energy at which ε₁ rises through zero with an ε₂ under 2, or under 5 if that zero is sharp. The strongest peak of energy loss can lie far higher. Over 8 eV ε₁ often grazes zero, so the plasmon can be many eV wide, and another zero could have counted. Its energy hasn't been tested against measurement."], "structure": {"cell": {"a": 3.938, "c": 7.023}, "sites": [["Ti", "1a", 0, 0, 0], ["Pt", "1c", 0.5, 0.5, 0], ["Pt", "4i", 0, 0.5, 0.2767], ["Al", "1d", 0.5, 0.5, 0.5]], "relaxed_in": "r²SCAN", "starting_structure": "a calculated one from the Alexandria database"}, "values": {"unscreened_plasma_energy_of_free_electrons_eV": 4.16, "least_unscreened_plasma_energy_over_polarisations_eV": 2.97, "polarisation_of_plasmon_and_onset": "across c", "lowest_plasmon_eV": 22.38, "interband_onset_eV": null, "reflectance_percent": {"450 nm": 67, "550 nm": 63, "633 nm": 62, "650 nm": 62}, "permittivity_at_633_nm": {"ε1": 12, "ε2": 50}, "interband_ε2": {"0.5 eV": 8.3, "0.75 eV": 9.6, "1 eV": 17, "1.25 eV": 28, "1.5 eV": 33, "2 eV": 47, "3 eV": 25, "5 eV": 6.4}, "colour_CIELAB": {"L*": 83, "a*": 0, "b*": -3, "C*": 3}, "sunlight_absorbed_by_an_opaque_piece_percent": 40, "daylight_through_a_10_nm_film_percent": 9, "width_of_hyperbolic_range_eV": 0.06, "absorption_of_a_small_sphere_in_water_um2_per_um3": {"400 to 700 nm": 7.1, "700 to 1350 nm": 2.2}, "mean_interband_ε2_from_800_to_2500_nm": 19}, "ground_state": {"method": "r²SCAN", "program": "dft", "energy_above_hull_meV_per_atom": 20, "magnetic_order": "none"}, "notes_on_the_results": {"notes": ["The free electrons' plasma energy is 4.16 eV (4.6 across c and 3.0 along c). The plasmon is given for light polarised across c, where the crystal conducts best. That polarisation's ε₁ first rises through zero at 0.74 eV, but with an ε₂ of 12 that is too damped to count as a plasmon. The lowest zero that is sharp, or has little loss, is the plasmon at 22.38 eV.", "Up to 8 eV, the mean ε₂ of the transitions between bands has a local peak of 50 at 1.9 eV. For light polarised across c, the ε₂ of the transitions between bands is already over 1 at 0.3 eV, the lowest energy that is looked at, so no onset is given. A clear window, in which it stays under 1 just above the plasmon, is looked for only where the plasmon lies under 5 eV.", "At 633 nm, by axis, ε is 13 + 31i across c and 10 + 86i along c. Depending on the polarisation, it reflects 57% across c and 73% along c, a contrast of 16 points.", "Between 0.5 and 5 eV, a small sphere of it in water absorbs with its most prominent peak at 0.73 eV, where its cross-section for each volume is 4.5 μm² per μm³ and ε is −1.2 + 12i for the polarisation that absorbs most. By 5 eV that cross-section has risen further, to 83. The sphere's plasmon needs ε₁ near −3.5 and a small ε₂.", "From 0.57 eV to 0.63 eV the crystal is hyperbolic: ε₁ is negative for one polarisation and positive for another, and in both larger in size than ε₂. The loss matters least at 0.61 eV, where ε is −19 + 16i across c and 22 + 17i along c. Its lower end is set by the positive ε₁, and just beyond it ε is 17 + 18i along c. Its upper end is set by the negative ε₁, and just beyond it ε is −14 + 15i across c."]}, "run_times": {"this_property": ["r²SCAN single point with independent-particle optics (7 atoms, 512 k-points, 118 bands, k·p interpolation between the k-points): 94 s on 4 vCPUs (AMD EPYC)."]}}